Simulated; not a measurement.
{"formula": "YFeCo2", "space_group": "R-3m", "property": "plasma frequency and Fermi velocity", "method": {"name": "r²SCAN", "program": "The DFT code and BoltzTraP2 26.3.1", "known_error": "In our tests on 28 metals, its plasma frequencies missed the measured ones by 13% in the median and were mostly too high, most of all in the magnets Fe and FeSn, at 1.7 and 2.6 times the measured."}, "notes": ["BoltzTraP2 interpolated the bands from 968 irreducible k-points. The sums over the Fermi surface are at 300 K, without spin–orbit coupling. The plasma frequency is Drude's, unscreened. All electrons are taken to have one mean free path λ, which isn't calculated. Correlations that make electrons heavier are left out.", "These are the figures of the magnetic order that is given, and can change much with that order.", "The remaining notes are on the crystal's structure and ground state.", "r²SCAN puts the magnetic metals Cr, Fe and Co too low in energy beside many of their compounds, so one that has been made can seem unstable, most of all where that element is among its competing phases.", "r²SCAN can give a metal moments that are too large, or that the real one lacks, and can choose the wrong order."], "values": {"plasma_frequency_eV": 3.02, "rms_fermi_velocity_1e5_m_per_s": 2.89, "resistivity_times_mean_free_path_1e-16_ohm_m2": 18.2, "lowest_plasma_frequency_eV": 2.76, "highest_plasma_frequency_eV": 3.14, "resistivity_times_mean_free_path_along_best_axis_1e-16_ohm_m2": 17.5, "resistivity_times_mean_free_path_along_worst_axis_1e-16_ohm_m2": 19.9, "spin_polarisation_of_current_percent": 22}, "structure": {"cell": {"a": 5.132, "c": 23.545}, "sites": [["Y", "3a", 0, 0, 0], ["Y", "6c", 0, 0, 0.142], ["Fe", "3b", 0, 0, 0.5], ["Fe", "6c", 0, 0, 0.3331], ["Co", "18h", 0.167, 0.833, 0.2519]], "relaxed_in": "r²SCAN", "starting_structure": "a calculated one from the Open Quantum Materials Database"}, "ground_state": {"method": "r²SCAN", "program": "dft", "energy_above_hull_meV_per_atom": 49, "magnetic_order": "ferromagnetic"}, "notes_on_the_results": {"notes": ["The plasma frequency is 3.14 eV in the ab plane and 2.76 along c, with a root mean square of 3.02.", "The resistivity times λ is 17.5 × 10⁻¹⁶ Ω m² in the ab plane and 19.9 along c, with a harmonic mean of 18.2.", "The mean plasma frequency is 2.36 eV for the majority spin and 1.89 eV for the minority spin, which add in squares. In these sums the two spins have 0.13 and 0.49 states per eV and atom, with root-mean-square velocities of 4.92 and 2.03 × 10⁵ m/s. With one relaxation time, the current's spin polarisation is 22%, in favour of the majority spin."]}, "run_times": {"this_property": ["r²SCAN single point with band energies, 10 runs (12 atoms, 500 k-points, spin-polarised): from 24 s (bands at 58 k-points) to 69 s (bands at 320 k-points) on 16 vCPUs (Intel Xeon), summing to 6.9 min.", "BoltzTraP2, band interpolation and Boltzmann transport, 4 runs (12 atoms): from 5 s (17 bands, 132 irreducible k-points) to 10 s (18 bands, 968 irreducible k-points) on 4 vCPUs (AMD EPYC), summing to 30 s.", "Together these used 1.9 vCPU-hours."]}}